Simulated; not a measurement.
{"formula": "PdSe2", "space_group": "Pbca", "property": "a calculation that gave no result", "of": "the paramagnet's gap, local moment and mass enhancement, from its frontier d bands alone", "method": {"name": "DMFT on the frontier bands, starting from the crystal as relaxed in r²SCAN+rVV10", "program": "Quantum ESPRESSO 7.5", "settings": {"bands": "r2scan", "kelvin": 600}, "in_general": "Dynamical mean-field theory, by quantum Monte Carlo without magnetic order, on only the r²SCAN d bands at the Fermi level, which must stand apart. U and J come from the constrained RPA, raised by 15% (PBEsol's by 30%) where only some d orbitals count. Only density–density terms are kept. Correlations between atoms, spin–orbit coupling and other bands, which may narrow a gap, are left out. Quantum ESPRESSO gives the bands, our DFT code U and J, w2dynamics the impurity's solution, and TRIQS the lattice sums. Our own scripts choose the bands, run the loop, fit the self-energy, and derive gaps, masses and γ."}, "notes": ["Its times may leave out other runs that it had begun."], "structure": {"cell": {"a": 5.772, "b": 5.898, "c": 7.707}, "sites": [["Pd", "4a", 0, 0, 0], ["Se", "8c", 0.1116, 0.1186, 0.4063]], "relaxed_in": "r²SCAN+rVV10", "starting_structure": "a measured one from the Crystallography Open Database"}, "notes_on_the_results": {"notes": ["In r²SCAN without spin, other bands cross Pd's d bands or pass the Fermi level beside them, and this tool doesn't disentangle bands, so neither some of the d orbitals nor all five can be treated alone. Its states at the Fermi level are mostly of two d orbitals. Bands from beneath, with little of Pd's d character, cross or mix with their bands in 74% of the zone, about 0.4 eV below the Fermi level. Bands from above, with little of Pd's d character, cross or mix with their bands in 49% of the zone, about 0.9 eV above the Fermi level."]}, "run_times": {"this_calculation": ["Quantum ESPRESSO, r²SCAN ground state and orbital-projected bands, 2 runs (12 atoms): 8.9 to 12 min each on 16 vCPUs (AMD EPYC)."]}}